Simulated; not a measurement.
{"formula": "FePdO4", "space_group": "I4_1md", "property": "magnetocrystalline anisotropy and orbital moments", "method": {"name": "r²SCAN with spin–orbit coupling, by second variation with a local stand-in for r²SCAN's exchange–correlation kernel in the spins' response", "program": "dft", "known_error": "On 20 ferromagnetic metals in our tests, given their measured structures and orders, it had the measured easy direction for 15 and the anisotropy constant within a factor of two for 10, but another order can reverse its sign."}, "notes": ["These values belong to the calculated collinear order, which may well not be the real one, and another order would have others.", "The finest k-mesh has 2,744 points, with 78 empty bands and a smearing of 0.1 eV.", "An element's sites are numbered as they come in the structure.", "The remaining notes are on the crystal's structure and ground state.", "r²SCAN+U can choose the wrong magnetic order, or give one to a crystal that really has none."], "caution": "The crystal's structure or ground state is in some doubt; see the notes after the results.", "structure": {"cell": {"a": 6.378, "c": 6.06}, "sites": [["Fe", "4a", 0, 0, 0], ["Pd", "4a", 0, 0, 0.4964], ["O", "8b", 0, 0.1914, 0.7552], ["O", "8b", 0, 0.1921, 0.2384]], "relaxed_in": "r²SCAN+U (U = 2.5 eV on Fe)", "starting_structure": "a calculated one from the Alexandria database"}, "values": {"anisotropy_constant_MJ_per_m3": null}, "ground_state": {"method": "r²SCAN+U", "program": "dft", "energy_above_hull_meV_per_atom": 95, "magnetic_order": "ferromagnetic"}, "notes_on_the_results": {"notes": ["None of the figures below is given as a value, since it is an oxide or a halide that comes out as a metal, which is often false and then spoils the anisotropy.", "Spin–orbit coupling is added to the collinear state by second variation. In r²SCAN the spin moments within atomic spheres are Fe 3.15, Pd 0.13, O1 0.12, O2 0.07 μB. This calculation leaves out the U, so its moments and gap differ from the ground state's. The net spin moment gives μ₀M = 0.76 T.", "The easy axis comes out as c. Spins at right angles to it, along a, cost 0.181 meV per magnetic atom more, so K = 0.47 MJ/m³, to within about 0.03 from the k-points and their smearing.", "Orbital moments within atomic spheres, in second variation, with the spins along c and then along a, and positive where parallel to the atom's spin: Fe 0.013 and 0.011; Pd 0.019 and 0.011; O1 0.002 and 0.001; O2 0.003 and 0.002 μB.", "The remaining notes are on the crystal's structure and ground state.", "The crystal comes out as a metal with its U, which suits insulators: a U favours moments, and an order of charges or orbitals that would open a gap can be missed."]}, "run_times": {"this_property": ["r²SCAN single point with force-theorem magnetic anisotropy, 2 runs (12 atoms, 7×7×7 k-mesh, spin-polarised): 1.8 min and 2.7 min (14×14×14 k-mesh for the non-self-consistent bands) on 16 vCPUs (AMD EPYC).", "pymatgen, Ewald sums of magnetic dipoles: 1 s on 4 vCPUs (Intel Xeon).", "Together these used 71 vCPU-minutes."]}}